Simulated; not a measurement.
{"property": "hyperfine couplings of a paramagnetic defect, as ESR and ENDOR would see them", "host": "wurtzite GaN", "formula": "GaN", "defect": "As on a site of N next to Ca on a site of Ga", "symbol": "As_N–Ca_Ga", "charge": 0, "spin_S": "1/2", "method": "Every coupling is calculated by DFT, and not measured, in the plane-wave PAW program VASP 6.6.1 (a patched build), with the tensors as in Szász, Hornos, Marsman and Gali (Phys. Rev. B 88, 075202). Each is under its method's name: the screened hybrid HSE06; DD-PBE0, an unscreened hybrid with a share of 1/ε∞ = 0.184 of exact exchange (with ε∞ from r²SCAN in our DFT code); the meta-GGA r²SCAN; or the GGA PBEsol. With less exact exchange a trapped carrier tends to spread further. The cell has 156 sites, on r²SCAN's lattice from our DFT code, with the Γ point alone, a cutoff of 405 eV and the PAW files As_GW, Ca_sv_GW, Ga_d_GW and N. The starting structure and the spin came from an earlier search over sites, shapes and spins, in r²SCAN and HSE06 in our DFT code. HSE06 relaxed it at that spin, aiming at forces under 0.05 eV/Å. Each method was then made self-consistent at that one structure and spin, from HSE06's orbitals. To show the one k-point's error, which is probably smaller in the hybrids, PBEsol was also run on a 2×2×2 Monkhorst–Pack mesh. The contact term includes VASP's perturbative term for the core's polarisation at N, which VASP finds with a GGA's potential in every method. It leaves out the frozen core's polarisation at As, Ca and Ga. The calculation is scalar-relativistic, with no spin–orbit coupling, and so has no g shift and no orbital term. It has no vibrations either. Nuclear spins, moments and abundances are from EasySpin's table, after Stone (IAEA INDC(NDS)-0658 and 0650).", "lab_check": "For nuclei other than transition-metal guests' own, the method passed its check against 73 measured couplings of 45 centres: HSE06's median error in a coupling's size was 7%, with 65 within 30%. DD-PBE0's was 7%, r²SCAN's 10% and PBEsol's 19%. HSE06's median error in 16 measured quadrupole couplings' sizes was 8%, and 58 of 71 centres had the point group of their source's model. Signs weren't checked, and many of the measured values were read from abstracts or from others' tables. Another 8 measured centres have no finished calculation.", "known_error": "In tests in HSE06 on a few centres, the largest coupling of the atom with the most spin changed by up to 7% in a cell twice as large (5 centres, in SiC, AlN, Si₃N₄ and HfO₂), by up to 3% with a higher cutoff and finer grids (9 centres), and by under 1% when relaxed further (10). In the first two of those tests, weaker couplings changed by up to 11% and 6%. All of those were at the Γ point. For five more centres in smaller cells of InGaZnO₄, In₂O₃ and ZnO, three of them at a mean-value point, the higher cutoff and finer grids changed none by over 4%. In narrower gaps the spin reaches further, and the errors are larger: for Se⁺ in Si, in PBEsol, 512 sites on a mesh changed the nearest Si's coupling by about 20%, and a weaker one by over a factor of two. Each PAW file was tested on a few small radicals or free ions, against all-electron X2C in PySCF in the same functional, with the coupling's operator by our own code. Each isotope below has VASP's error in a for the worst test with s-like spin, and for the worst with pure p or d spin, whose a comes from polarisation alone, where there was such a test. Those errors are percentages of the all-electron HSE06 value, and a positive one lies on the side away from zero. With p or d spin, much of r²SCAN's and PBEsol's difference from HSE06 in a is this error in the core's treatment, so b and the atoms' spins compare the functionals more fairly. The field gradients weren't tested in that way. Quadrupole couplings of B, Zn, Ga, Ge and In may be somewhat off. Searching 61 defects again, with three times the random moves, found a lower state at 7 of their 183 stable charges (4%).", "definitions": "Couplings are for H = S·A·I, with the state's whole spin S, and include the sign of the isotope's magnetic moment. The isotropic part a is the contact term. The axial part b is half of the dipolar principal value of largest size, so an axial tensor has a + 2b along its axis and a − b across it. At g = 2, 28.0 MHz splits a line by 1 mT. Vzz is the electric field gradient's principal value of largest size, and η is |Vxx − Vyy|/|Vzz|. In the methods other than HSE06, b and Vzz are from the principal values whose axes lie nearest to HSE06's. An atom's spin is the net spin, in electrons, of all the space that is nearer to it than to any other atom, so a vacancy's is shared among its neighbours. The parts by angular momentum are those within its PAW sphere, which misses much of a diffuse orbital and can take in some of a neighbour's. Places are in Å from the defect's middle. They and the axes are in the Cartesian frame of the primitive cell below. A small v is a vacancy.", "structure_in_HSE06": {"in_words": "One As lies on a 4-fold site of N, with 3 Ga at 2.28 Å and 1 Ca at 2.63 Å. One Ca lies 0.62 Å from a 4-fold site of Ga, with 4 N at 2.19 to 2.50 Å, 1 As at 2.63 Å and 3 Ga at 2.83 Å. Those two atoms are 2.63 Å apart.", "atoms_as_element_x_y_z_spin": ["As -0.01 0.00 1.32 0.61", "Ca 0.01 0.00 -1.32 0.09", "N 1.90 -1.09 -1.45 0.02", "N 0.01 2.18 -1.44 0.02", "N -1.89 -1.08 -1.45 0.02", "Ga -1.91 -1.09 1.95 0.01", "Ga 0.00 2.19 1.95 0.01", "Ga 1.90 -1.09 1.95 0.01", "N 0.01 0.01 -3.82 0.01"]}, "spin_on_all_atoms_by_element": {"HSE06": {"As": 0.61, "Ca": 0.09, "Ga": 0.04, "N": 0.26}, "DD-PBE0": {"As": 0.59, "Ca": 0.09, "Ga": 0.04, "N": 0.28}, "r²SCAN": {"As": 0.56, "Ca": 0.09, "Ga": 0.03, "N": 0.32}, "PBEsol": {"As": 0.49, "Ca": 0.08, "Ga": 0.06, "N": 0.37}, "PBEsol on the mesh": {"As": 0.5, "Ca": 0.08, "Ga": 0.06, "N": 0.35}}, "isotopes": {"⁷⁵As": {"I": "3/2", "γ/2π_MHz/T": 7.315, "Q_barn": 0.314, "natural_abundance_percent": 100.0, "tests_on_radicals": {"with s-like spin": {"all_electron_a_in_HSE06_MHz": 1127, "VASP's_error_percent": {"HSE06": 2, "r²SCAN": -3, "PBEsol": 3}}, "with pure p spin": {"all_electron_a_in_HSE06_MHz": -25.0, "VASP's_error_percent": {"HSE06": 43, "r²SCAN": 218, "PBEsol": -30}}, "VASP's_error_in_b_in_HSE06_percent": 1}}, "⁴³Ca": {"I": "7/2", "γ/2π_MHz/T": -2.869, "Q_barn": -0.0408, "natural_abundance_percent": 0.135, "tests_on_radicals": {"with s-like spin": {"all_electron_a_in_HSE06_MHz": -299, "VASP's_error_percent": {"HSE06": 2, "r²SCAN": 3, "PBEsol": 3}}, "VASP's_error_in_b_in_HSE06_percent": -3}}, "⁶⁹Ga": {"I": "3/2", "γ/2π_MHz/T": 10.248, "Q_barn": 0.171, "natural_abundance_percent": 60.108, "tests_on_radicals": {"with s-like spin": {"all_electron_a_in_HSE06_MHz": 1783, "VASP's_error_percent": {"HSE06": -1, "r²SCAN": -3, "PBEsol": 0}}, "with pure p spin": {"all_electron_a_in_HSE06_MHz": -310, "VASP's_error_percent": {"HSE06": 22, "r²SCAN": 31, "PBEsol": 5}}, "VASP's_error_in_b_in_HSE06_percent": -2}}, "¹⁴N": {"I": "1", "γ/2π_MHz/T": 3.078, "Q_barn": 0.02044, "natural_abundance_percent": 99.632, "tests_on_radicals": {"with s-like spin": {"all_electron_a_in_HSE06_MHz": 127, "VASP's_error_percent": {"HSE06": 2, "r²SCAN": 13, "PBEsol": 5}}, "with pure p spin": {"all_electron_a_in_HSE06_MHz": 26.2, "VASP's_error_percent": {"HSE06": 6, "r²SCAN": 67, "PBEsol": 22}}, "VASP's_error_in_b_in_HSE06_percent": 3}}}, "about_the_shells": "No symmetry was imposed on the runs. The approximate point group has those of the crystal's operations that keep the nearby atoms within 0.07 Å (0.2 Å in a flexible network, if its bonds match), and the main spins and their couplings within 15%, in HSE06 or on a mesh if one was run. Spins and tensors are averaged over it, since the supercell and its k-point often have less symmetry than the defect. Where they split like nuclei by more than that, the group found is too low. A shell is the nuclei of one element that lie about as far from the defect's middle and whose principal values match within about 5% of the largest, by symmetry or by chance. Its values are their mean, and its place, neighbours and axis are those of one of them. Only the defect's own atoms, those with the most spin and the most strongly coupled are given, and none that lies nearly as close to the defect's image in the next cell. The values are for one frozen structure, whose spin can be gathered on fewer atoms than ESR finds. A real centre that hops or tunnels between like distortions shows their average, and one on another of the host's sites may differ.", "approximate_point_group": "C3v", "shells": [{"nucleus": "⁷⁵As", "count": 1, "role": "the defect's own and the one with the most spin in HSE06", "place_Å": "-0.01 0.00 1.32", "neighbours": "3 Ga at 2.28 Å and 1 Ca at 2.63 Å", "spin_on_each_atom": {"HSE06": 0.606, "DD-PBE0": 0.586, "r²SCAN": 0.563, "PBEsol": 0.492, "PBEsol on the mesh": 0.504}, "spin_in_its_sphere_in_HSE06": {"s": 0.006, "p": 0.345, "d": 0.001}, "isotropic_a_MHz": {"DD-PBE0": -19.9, "r²SCAN": 14.6}, "axial_b_MHz": {"HSE06": 235, "DD-PBE0": 229, "r²SCAN": 222, "PBEsol": 193, "PBEsol on the mesh": 198}, "principal_values_in_HSE06_MHz": [470, -236, -236], "axis_of_b_in_HSE06": "0.00 0.00 1.00", "quadrupole_coupling_eQVzz/h_MHz": {"HSE06": 239, "DD-PBE0": 229, "r²SCAN": 209, "PBEsol": 179, "PBEsol on the mesh": 186}, "η_in_HSE06": 0.0}, {"nucleus": "⁴³Ca", "count": 1, "role": "the defect's own", "place_Å": "0.01 0.00 -1.32", "from_the_nearest_atom_with_the_most_spin_Å": 2.63, "neighbours": "4 N at 2.19 to 2.50 Å and 1 As at 2.63 Å", "spin_on_each_atom": {"HSE06": 0.092, "DD-PBE0": 0.09, "r²SCAN": 0.087, "PBEsol": 0.082, "PBEsol on the mesh": 0.085}, "spin_in_its_sphere_in_HSE06": {"s": 0.009, "p": 0.01, "d": 0.038}, "isotropic_a_MHz": {"HSE06": -22.2, "DD-PBE0": -19.4, "r²SCAN": -19.8, "PBEsol": -9.47, "PBEsol on the mesh": -11.0}, "axial_b_MHz": {"HSE06": -5.82, "DD-PBE0": -5.71, "r²SCAN": -5.63, "PBEsol": -5.01, "PBEsol on the mesh": -5.03}, "principal_values_in_HSE06_MHz": [-33.8, -16.4, -16.4], "axis_of_b_in_HSE06": "0.00 0.00 1.00", "quadrupole_coupling_eQVzz/h_MHz": {"HSE06": -6.95, "DD-PBE0": -6.83, "r²SCAN": -6.41, "PBEsol": -6.26, "PBEsol on the mesh": -6.32}, "η_in_HSE06": 0.0}, {"nucleus": "⁶⁹Ga", "count": 3, "place_Å": "1.90 -1.09 1.95", "from_the_nearest_atom_with_the_most_spin_Å": 2.28, "neighbours": "3 N at 1.91 to 1.95 Å and 1 As at 2.28 Å", "spin_on_each_atom": {"HSE06": 0.009, "DD-PBE0": 0.009, "r²SCAN": 0.007, "PBEsol": 0.011, "PBEsol on the mesh": 0.011}, "spin_in_its_sphere_in_HSE06": {"s": -0.003, "p": -0.002, "d": 0.006}, "isotropic_a_MHz": {"HSE06": -51.7, "DD-PBE0": -49.1, "r²SCAN": -48.7, "PBEsol": -35.6, "PBEsol on the mesh": -37.4}, "axial_b_MHz": {"HSE06": 2.56, "DD-PBE0": 2.61, "r²SCAN": 2.08, "PBEsol": 2.51, "PBEsol on the mesh": 2.68}, "principal_values_in_HSE06_MHz": [-54.5, -54.0, -46.6], "axis_of_b_in_HSE06": "0.85 -0.49 0.22", "quadrupole_coupling_eQVzz/h_MHz": {"HSE06": 20.2, "DD-PBE0": 19.6, "r²SCAN": 18.3, "PBEsol": 17.5, "PBEsol on the mesh": 17.9}, "η_in_HSE06": 0.64}, {"nucleus": "¹⁴N", "count": 3, "place_Å": "1.64 -0.94 3.88", "from_the_nearest_atom_with_the_most_spin_Å": 3.18, "neighbours": "4 Ga at 1.94 to 1.97 Å", "spin_on_each_atom": {"HSE06": 0.058, "DD-PBE0": 0.059, "r²SCAN": 0.063, "PBEsol": 0.062, "PBEsol on the mesh": 0.061}, "spin_in_its_sphere_in_HSE06": {"s": 0.004, "p": 0.041}, "isotropic_a_MHz": {"HSE06": 8.2, "DD-PBE0": 7.71, "r²SCAN": 9.27, "PBEsol": 6.35, "PBEsol on the mesh": 6.43}, "core's_part_of_a_in_HSE06_MHz": -3.03, "axial_b_MHz": {"HSE06": 3.1, "DD-PBE0": 3.16, "r²SCAN": 3.37, "PBEsol": 3.14, "PBEsol on the mesh": 3.1}, "principal_values_in_HSE06_MHz": [14.4, 5.14, 5.07], "axis_of_b_in_HSE06": "0.45 -0.26 0.85", "quadrupole_coupling_eQVzz/h_MHz": {"HSE06": 0.5, "DD-PBE0": 0.5, "r²SCAN": 0.5, "PBEsol": 0.49, "PBEsol on the mesh": 0.48}, "η_in_HSE06": 0.09}, {"nucleus": "⁶⁹Ga", "count": 1, "place_Å": "-0.01 0.00 4.43", "from_the_nearest_atom_with_the_most_spin_Å": 3.12, "neighbours": "4 N at 1.96 to 1.97 Å", "spin_on_each_atom": {"HSE06": 0.003, "DD-PBE0": 0.003, "r²SCAN": 0.001, "PBEsol": 0.004, "PBEsol on the mesh": 0.004}, "spin_in_its_sphere_in_HSE06": {"s": -0.001, "p": -0.004, "d": 0.001}, "isotropic_a_MHz": {"HSE06": -12.9, "DD-PBE0": -9.99, "r²SCAN": -12.0, "PBEsol": -1.62, "PBEsol on the mesh": -1.91}, "axial_b_MHz": {"HSE06": 0.39, "DD-PBE0": 0.41, "r²SCAN": 0.22, "PBEsol": 0.58, "PBEsol on the mesh": 0.65}, "principal_values_in_HSE06_MHz": [-13.2, -13.2, -12.1], "axis_of_b_in_HSE06": "0.00 0.00 1.00", "quadrupole_coupling_eQVzz/h_MHz": {"HSE06": 1.33, "DD-PBE0": 1.27, "r²SCAN": 1.47, "PBEsol": 1.13, "PBEsol on the mesh": 1.23}, "η_in_HSE06": 0.0}, {"nucleus": "⁶⁹Ga", "count": 6, "place_Å": "-1.62 2.78 4.50", "from_the_nearest_atom_with_the_most_spin_Å": 4.52, "neighbours": "4 N at 1.94 to 1.95 Å", "spin_on_each_atom": {"HSE06": 0.001, "DD-PBE0": 0.002, "r²SCAN": 0.002, "PBEsol": 0.002, "PBEsol on the mesh": 0.002}, "spin_in_its_sphere_in_HSE06": {"p": 0.001, "d": 0.001}, "isotropic_a_MHz": {"HSE06": -5.74, "DD-PBE0": -5.58, "r²SCAN": -7.41, "PBEsol": -4.81, "PBEsol on the mesh": -3.72}, "axial_b_MHz": {"HSE06": 1.11, "DD-PBE0": 1.18, "r²SCAN": 1.22, "PBEsol": 1.3, "PBEsol on the mesh": 1.36}, "principal_values_in_HSE06_MHz": [-7.04, -6.68, -3.52], "axis_of_b_in_HSE06": "0.94 -0.30 -0.15", "quadrupole_coupling_eQVzz/h_MHz": {"HSE06": 3.34, "DD-PBE0": 3.34, "r²SCAN": 3.24, "PBEsol": 3.19, "PBEsol on the mesh": 3.2}, "η_in_HSE06": 0.25}, {"nucleus": "⁶⁹Ga", "count": 3, "place_Å": "-1.70 -0.97 -3.35", "from_the_nearest_atom_with_the_most_spin_Å": 5.06, "neighbours": "4 N at 1.92 to 2.02 Å", "spin_on_each_atom": {"HSE06": 0.001, "DD-PBE0": 0.001, "r²SCAN": 0.001, "PBEsol": 0.002, "PBEsol on the mesh": 0.002}, "spin_in_its_sphere_in_HSE06": {"p": 0.001, "d": 0.001}, "isotropic_a_MHz": {"HSE06": -4.57, "DD-PBE0": -4.84, "r²SCAN": -5.62, "PBEsol": -5.96, "PBEsol on the mesh": -4.77}, "axial_b_MHz": {"HSE06": 0.97, "DD-PBE0": 1.08, "r²SCAN": 1.28, "PBEsol": 1.64, "PBEsol on the mesh": 1.51}, "principal_values_in_HSE06_MHz": [-5.58, -5.5, -2.63], "axis_of_b_in_HSE06": "-0.32 -0.18 0.93", "quadrupole_coupling_eQVzz/h_MHz": {"HSE06": 16.2, "DD-PBE0": 16.0, "r²SCAN": 15.5, "PBEsol": 15.3, "PBEsol on the mesh": 15.2}, "η_in_HSE06": 0.38}, {"nucleus": "¹⁴N", "count": 3, "place_Å": "0.01 2.18 -1.44", "from_the_nearest_atom_with_the_most_spin_Å": 3.52, "neighbours": "3 Ga at 1.88 to 1.91 Å and 1 Ca at 2.19 Å", "spin_on_each_atom": {"HSE06": 0.019, "DD-PBE0": 0.021, "r²SCAN": 0.025, "PBEsol": 0.031, "PBEsol on the mesh": 0.029}, "spin_in_its_sphere_in_HSE06": {"s": 0.001, "p": 0.013}, "isotropic_a_MHz": {"HSE06": 1.5, "DD-PBE0": 1.39, "r²SCAN": 2.02, "PBEsol": 1.17, "PBEsol on the mesh": 1.27}, "core's_part_of_a_in_HSE06_MHz": -0.96, "axial_b_MHz": {"HSE06": 1.08, "DD-PBE0": 1.17, "r²SCAN": 1.36, "PBEsol": 1.59, "PBEsol on the mesh": 1.49}, "principal_values_in_HSE06_MHz": [3.66, 0.44, 0.41], "axis_of_b_in_HSE06": "0.00 -0.67 0.74", "quadrupole_coupling_eQVzz/h_MHz": {"HSE06": -2.95, "DD-PBE0": -2.94, "r²SCAN": -2.94, "PBEsol": -2.81, "PBEsol on the mesh": -2.81}, "η_in_HSE06": 0.13}], "agreement_between_methods": {"about": "Each is against HSE06. The overlap is 1 − Σ|s − s′|/Σ(|s| + |s′|) over all atoms, and is 1 where their spins are the same. The counts and the mean are over the shells above that have a principal value of 5 MHz or more in HSE06, and the mean is of the changes' sizes, in the principal value whose axis lies nearest to that of HSE06's largest.", "DD-PBE0": {"overlap_of_the_atoms'_spins": 0.98, "shells_with_the_same_sign_of_a": "7 of 7", "same_strongest_shell": true, "mean_change_in_the_largest_principal_value_percent": 7}, "r²SCAN": {"overlap_of_the_atoms'_spins": 0.94, "shells_with_the_same_sign_of_a": "6 of 7", "same_strongest_shell": true, "mean_change_in_the_largest_principal_value_percent": 12}, "PBEsol": {"overlap_of_the_atoms'_spins": 0.88, "shells_with_the_same_sign_of_a": "6 of 7", "same_strongest_shell": true, "mean_change_in_the_largest_principal_value_percent": 32}}, "host_crystal": {"space_group": "P6_3mc", "primitive_cell_Å": ["3.1839 0.0000 0.0000", "-1.5920 2.7574 0.0000", "0.0000 0.0000 5.1846"], "supercell_matrix": [[3, -1, 1], [-2, -3, 2], [1, -2, -2]], "nearest_image_Å": 12.6}, "run_times": ["a rough start in PBEsol or PBEsol+U, an HSE06 relaxation, and the couplings in HSE06 and then in the three other methods, and in PBEsol on a mesh, in VASP (156 atoms): 6,833 s on 32 vCPUs (Intel Xeon)."]}